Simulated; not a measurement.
{"formula": "CaLaGe3", "space_group": "Cmcm", "property": "orbital make-up of the electronic states", "method": {"name": "r²SCAN, with Löwdin's projections of the states", "program": "our DFT code", "known_error": "In our tests on 61 crystals, our DFT code and VASP agreed within 0.05 eV on a centre and 1 point on a share nine times in ten, but another choice of orbitals often changes a share by 10 to 60% of itself, and typically moves a centre by 0.1 eV, or by 0.3 for an early metal's d and 0.7 for a metal's p."}, "notes": ["Our DFT code projects the states on free atoms' orbitals, made orthogonal by Löwdin's method, and our own script averages over energy, so counts and shares are approximate.", "A shell's centre is the mean energy of the middle 80% of its filled states, over all its element's atoms, and its marks are the means around their 10% and 90% points. Its count includes its share of the bonds, so a formally empty shell has one too.", "Energies are from the Fermi level, and states are counted down to −12 eV, or −17 for La 5d, Ge 4s and Ge 4p. A shell may have gaps between its marks, so its centre is a mean and needn't be a level. Weight in a distant band can pull a mark far out, and the centre too.", "Densities of states are of both spins, and are converged to about 5%, except beside narrow peaks and in dips. Those at the Fermi level are averaged over about 0.1 eV, so beside a steep edge they take in its tail.", "The rest of the states lies in shells that aren't named, such as most elements' outer s, or in no orbital, as between the atoms. Most metals' empty p shells aren't projected on, so their neighbours' counts and shares take in part of that weight.", "The empty d shell of Ca is projected on for the shares, and not for the counts.", "The d shells of Ca and La are wide enough to take in part of the neighbours' states, so their weight in the filled states and at the Fermi level can be too high.", "The f shell of La is empty in the free atom, so its count is mixed in from other states, and its weight in the filled states and at the Fermi level depends much on the projection."], "values": {"filled_shells": {"La 5d": {"electrons_per_atom": 2.1, "centre_eV": -2.35, "lower_mark_eV": -8.2, "upper_mark_eV": -0.4}, "La 4f": {"electrons_per_atom": 0.2, "centre_eV": -1.33, "lower_mark_eV": -5.1, "upper_mark_eV": -0.2}, "Ge 4s": {"electrons_per_atom": 1.4, "centre_eV": -8.62, "lower_mark_eV": -11.0, "upper_mark_eV": -3.4}, "Ge 4p": {"electrons_per_atom": 3.0, "centre_eV": -2.93, "lower_mark_eV": -7.2, "upper_mark_eV": -0.9}}, "states_at_the_fermi_level_per_eV_per_atom": 0.37, "mean_states_per_eV_per_atom_in_ranges_from_the_fermi_level": {"−1.5 to 0 eV": 0.42, "−0.3 to 0 eV": 0.36, "0 to 0.3 eV": 0.42, "0 to 1.5 eV": 0.54}, "shares_at_the_fermi_level_percent": {"Ge 4p": 39, "La 5d": 26, "Ca 3d": 17, "La 4f": 7, "Ge 4s": 6, "the rest": 5}, "states_at_the_fermi_level_per_eV_per_atom_of_its_element": {"Ca 3d": 0.32, "La 5d": 0.47, "La 4f": 0.13, "Ge 4s": 0.035, "Ge 4p": 0.24}}, "structure": {"cell": {"a": 4.443, "b": 27.23, "c": 4.035}, "sites": [["Ca", "4c", 0, 0.2037, 0.25], ["La", "4c", 0, 0.9254, 0.25], ["Ge", "4c", 0, 0.3178, 0.25], ["Ge", "4c", 0, 0.5273, 0.25], ["Ge", "4c", 0, 0.6249, 0.25]], "relaxed_in": "r²SCAN", "starting_structure": "a calculated one from the Alexandria database"}, "ground_state": {"method": "r²SCAN", "program": "our DFT code", "energy_above_hull_meV_per_atom": 46, "magnetic_order": "none"}, "notes_on_the_results": {"notes": ["Within 1.5 eV of the Fermi level the density of states, per eV and atom and averaged over about 0.1 eV, is highest (0.80) at the upper end of that range. Within 1.5 eV of the Fermi level it is lowest (0.34) at −0.10 eV."]}, "run_times": {"this_property": ["Our DFT code, r²SCAN single point with density of states, 2 runs (10 atoms, 576 k-points, 3,600-point k-mesh for the density of states): 67 to 73 s each on 16 vCPUs (AMD EPYC).", "Of these, the runs added for the analysis of the shells (methods run: r²SCAN) used 18 vCPU-minutes.", "Of these, the runs added for the analysis of the Fermi level (methods run: r²SCAN) used 19 vCPU-minutes.", "A calculation may also rest on runs that weren't added for it."]}}